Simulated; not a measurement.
{"formula": "Sr3Cu2Si2", "space_group": "C2/m", "property": "optical response and colour of a metal", "method": {"name": "r²SCAN", "program": "dft", "known_error": "In our tests on 21 metals, its reflectance near 633 nm missed the measured one by 4 percentage points in the median, but by 19 to 28 in copper, TiN and AuAl₂, and in an earlier test by 38 in VN."}, "notes": ["The spectrum is that of independent particles, without local fields or spin–orbit coupling. The free electrons' damping isn't calculated, but taken as 0.1 eV. The transitions between bands are smeared by 0.1 eV, and their lifetimes, which would smooth peaks and dips, are left out.", "A reflectance is a flat surface's at normal incidence, and the colour is that of its mirror reflection in daylight. They and ε are means over polarisations. The film is free-standing and has that mean ε, and the sunlight is AM1.5G. The sphere is far smaller than the wavelength, and a value for a range is a mean over photon energy.", "r²SCAN puts the filled d bands of Cu too high, so any transitions from them begin too low, in a true metal by some tenths of an eV.", "The lowest plasmon is taken as the first energy at which ε₁ rises through zero with an ε₂ under 2, or under 5 if that zero is sharp. The strongest peak of energy loss can lie far higher. Over 8 eV ε₁ often grazes zero, so the plasmon can be many eV wide, and another zero could have counted. Its energy hasn't been tested against measurement."], "values": {"unscreened_plasma_energy_of_free_electrons_eV": 2.68, "least_unscreened_plasma_energy_over_polarisations_eV": 1.67, "polarisation_of_plasmon_and_onset": "in the direction in which the crystal conducts best", "lowest_plasmon_eV": 11.77, "interband_onset_eV": null, "reflectance_percent": {"450 nm": 46, "550 nm": 50, "633 nm": 47, "650 nm": 45}, "permittivity_at_633_nm": {"ε1": 5.8, "ε2": 15}, "interband_ε2": {"0.5 eV": 25, "0.75 eV": 24, "1 eV": 17, "1.25 eV": 15, "1.5 eV": 12, "2 eV": 16, "3 eV": 7.5, "5 eV": 5.5}, "colour_CIELAB": {"L*": 76, "a*": -4, "b*": 4, "C*": 6}, "sunlight_absorbed_by_an_opaque_piece_percent": 52, "daylight_through_a_10_nm_film_percent": 30, "width_of_hyperbolic_range_eV": 0.0, "absorption_of_a_small_sphere_in_water_um2_per_um3": {"400 to 700 nm": 23, "700 to 1350 nm": 8.1}, "mean_interband_ε2_from_800_to_2500_nm": 18}, "structure": {"cell": {"a": 11.25, "b": 4.596, "c": 7.524, "beta": 112.31}, "sites": [["Sr", "2a", 0, 0, 0], ["Sr", "4i", 0.1827, 0, 0.6424], ["Cu", "4i", 0.3135, 0, 0.0804], ["Si", "4i", 0.4835, 0, 0.6506]], "relaxed_in": "r²SCAN", "starting_structure": "a calculated one from the Alexandria database"}, "ground_state": {"method": "r²SCAN", "program": "dft", "energy_above_hull_meV_per_atom": 105, "magnetic_order": "none"}, "notes_on_the_results": {"notes": ["The free electrons' plasma energy is 2.68 eV (3.3 along b, 2.7 at 34° from c and 1.7 at 12° from a). The plasmon is given for light polarised in the direction in which the crystal conducts best. That polarisation's ε₁ first rises through zero at 1.38 eV, but with an ε₂ of 5.5 that is too damped to count as a plasmon. The lowest zero that is sharp, or has little loss, is the plasmon at 11.77 eV.", "Up to 8 eV, the mean ε₂ of the transitions between bands has a local peak of 17 at 2.1 eV. For light polarised in the direction in which the crystal conducts best, the ε₂ of the transitions between bands is already over 1 at 0.3 eV, the lowest energy that is looked at, so no onset is given. A clear window, in which it stays under 1 just above the plasmon, is looked for only where the plasmon lies under 5 eV.", "At 633 nm, by axis, ε is −3.9 + 17i at 37° from c, 8.8 + 10i along b and 13 + 19i at 15° from a. Depending on the polarisation, the reflectance runs from 36 to 56%, a contrast of 20 points.", "The absorption of a small sphere of it in water has no strong, clear peak between 0.5 and 5 eV, but rises to 79 μm² per μm³ by 5 eV. The sphere's plasmon needs ε₁ near −3.5 and a small ε₂.", "From 0.35 eV to 1.48 eV, ε₁ is negative for one polarisation and positive for another, and that is the widest of several such stretches. But to count as hyperbolic it has to be larger in size than ε₂ in both, and no such range is 0.05 eV wide. Within that stretch it comes nearest at 0.52 eV, where ε is −28 + 33i along b and 12 + 13i at 9° from a."]}, "run_times": {"this_property": ["r²SCAN single point with independent-particle optics (7 atoms, 392 k-points, 196-point k-mesh for the optics, 104 bands, k·p interpolation between the k-points): 73 s on 4 vCPUs (AMD EPYC)."]}}